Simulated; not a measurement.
{"formula": "SrCaAl2Si2", "space_group": "P-3m1", "property": "Bader charges", "method": {"name": "r²SCAN, with Bader's analysis of the density", "program": "our DFT code", "known_error": "In our tests on over 100 crystals, our DFT code's and VASP's mean charges of an element differed by 0.01 e in the median, and by about 0.3 e at most, in perchlorates, where our DFT code's match a calculation with all the electrons."}, "notes": ["A Bader charge is not an oxidation state: in a salt it's usually smaller, and in an alloy it also counts how the atoms share the space.", "Our own script averages the atoms' charges, and gives any maximum of the density on a bond between two like atoms of a non-metal or metalloid to those atoms.", "Electrons between the atoms, as in an electride, count as an atom's unless the density has a maximum there."], "values": {"mean_charges_e": {"Sr": 1.32, "Ca": 1.37, "Al": 1.2, "Si": -2.54}, "mean_basin_volumes_Å3": {"Sr": 20.5, "Ca": 14.9, "Al": 14.6, "Si": 38.6}}, "structure": {"cell": {"a": 4.216, "c": 9.211}, "sites": [["Sr", "1a", 0, 0, 0], ["Ca", "1b", 0, 0, 0.5], ["Al", "2d", "1/3", "2/3", 0.2595], ["Si", "2d", "1/3", "2/3", 0.7365]], "relaxed_in": "r²SCAN", "starting_structure": "a calculated one from the Alexandria database"}, "ground_state": {"method": "r²SCAN", "program": "our DFT code", "energy_above_hull_meV_per_atom": 14, "magnetic_order": "none"}, "run_times": {"this_property": ["Our DFT code, r²SCAN single point with Bader charges (6 atoms, 882 k-points): 12 s on 4 vCPUs (AMD EPYC)."]}}